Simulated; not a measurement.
{"formula": "TiPt5Ga", "space_group": "P4/mmm", "property": "orbital make-up of the electronic states", "method": {"name": "r²SCAN, with Löwdin's projections of the states", "program": "our DFT code", "known_error": "In our tests on 61 crystals, our DFT code and VASP agreed within 0.05 eV on a centre and 1 point on a share nine times in ten, but another choice of orbitals often changes a share by 10 to 60% of itself, and typically moves a centre by 0.1 eV, or by 0.3 for an early metal's d and 0.7 for a metal's p."}, "notes": ["Our DFT code projects the states on free atoms' orbitals, made orthogonal by Löwdin's method, and our own script averages over energy, so counts and shares are approximate.", "A shell's centre is the mean energy of the middle 80% of its filled states, over all its element's atoms, and its marks are the means around their 10% and 90% points. Its count includes its share of the bonds, so a formally empty shell has one too.", "Energies are from the Fermi level, and states are counted down to −12 eV, or −17 for Ti 3d, Ga 4s and Ga 4p. A shell may have gaps between its marks, so its centre is a mean and needn't be a level. Weight in a distant band can pull a mark far out, and the centre too.", "Densities of states are of both spins, and are converged to about 5%, except beside narrow peaks and in dips. Those at the Fermi level are averaged over about 0.1 eV, so beside a steep edge they take in its tail.", "The rest of the states lies in shells that aren't named, such as most elements' outer s, or in no orbital, as between the atoms. Most metals' empty p shells aren't projected on, so their neighbours' counts and shares take in part of that weight.", "These states are calculated without spin–orbit coupling, which would split Pt 5d."], "values": {"filled_shells": {"Ti 3d": {"electrons_per_atom": 2.7, "centre_eV": -2.93, "lower_mark_eV": -5.7, "upper_mark_eV": -0.7}, "Pt 5d": {"electrons_per_atom": 9.0, "centre_eV": -3.41, "lower_mark_eV": -5.7, "upper_mark_eV": -1.1}, "Ga 4s": {"electrons_per_atom": 1.2, "centre_eV": -7.37, "lower_mark_eV": -9.5, "upper_mark_eV": -2.2}, "Ga 4p": {"electrons_per_atom": 2.4, "centre_eV": -3.85, "lower_mark_eV": -7.1, "upper_mark_eV": -0.9}}, "states_at_the_fermi_level_per_eV_per_atom": 0.34, "mean_states_per_eV_per_atom_in_ranges_from_the_fermi_level": {"−1.5 to 0 eV": 0.78, "−0.3 to 0 eV": 0.53, "0 to 0.3 eV": 0.23, "0 to 1.5 eV": 0.52}, "shares_at_the_fermi_level_percent": {"Pt 5d": 74, "Ti 3d": 9, "Ga 4p": 5, "Ga 4s": 1, "the rest": 12}, "states_at_the_fermi_level_per_eV_per_atom_of_its_element": {"Ti 3d": 0.2, "Pt 5d": 0.35, "Ga 4s": 0.018, "Ga 4p": 0.11}}, "structure": {"cell": {"a": 3.937, "c": 7.083}, "sites": [["Ti", "1a", 0, 0, 0], ["Pt", "1c", 0.5, 0.5, 0], ["Pt", "4i", 0, 0.5, 0.2721], ["Ga", "1d", 0.5, 0.5, 0.5]], "relaxed_in": "r²SCAN", "starting_structure": "a calculated one from the Alexandria database"}, "ground_state": {"method": "r²SCAN", "program": "our DFT code", "energy_above_hull_meV_per_atom": 0, "magnetic_order": "none"}, "notes_on_the_results": {"notes": ["Within 1.5 eV of the Fermi level the density of states, per eV and atom and averaged over about 0.1 eV, is highest (1.59) at +1.35 eV. Within 1.5 eV of the Fermi level it is lowest (0.094) at +0.60 eV."]}, "run_times": {"this_property": ["Our DFT code, r²SCAN single point with density of states (7 atoms, 405 k-points, 2,890-point k-mesh for the density of states): 35 s on 4 vCPUs (AMD EPYC)."]}}